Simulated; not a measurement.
{"material": "amorphous Si₀.₈In₀.₂O₁.₉ on GaN", "family": "amorphous insulators on GaN and silicon carbide", "design": {"channel": "GaN", "host": "Si", "guest": "In", "share": 0.2, "nitrogen": 0}, "what": "one periodic stack of amorphous Si₀.₈In₀.₂O₁.₉ and GaN(0001), with two interfaces", "formula": "Ga120In8H18N120O85Si32", "method": "Quenched from the melt with the learned potential PET-MAD, and partly relaxed in r²SCAN with the channel's inner planes held. The barriers use this stack's line-up, HSE06 edges for the channel, and dielectric-dependent PBE0 edges for the vibrating glass. The channel is two mirrored halves, whose backs are capped with hydrogen and face each other across a gap.", "check_against_measurements": {"summary": "Barriers for holes were compared with 18 photoemission values from three groups, mostly of simple oxides on GaN. A change of insulator within one group's values was 0.63 eV off, against 1.03 eV for predicting no change, but among the metal oxides alone it was hardly better than predicting no change. Barriers for electrons failed the same check (1.6 eV off, no better than no change), and oxynitrides, the interface's own dipole and the other properties are unchecked.", "properties": {"barrier for holes": {"bar": "missed, with an error in a change of 0.63 eV, where 0.5 was allowed and predicting no change gives 1.03", "least_change_taken_as_resolved": "0.65 eV"}}, "failed": {"barrier for electrons": "an error in a change of 1.63 eV, against a bar of 0.50 and 1.60 for predicting no change"}}, "known_limit": "Against 12 measured cases on GaN and SiC, ten of this method's conduction edges were within about 0.8 eV, as often high as low. MgO's was about 3 eV too low, and that of an oxide of Al and Ti 1.5 eV too high. So a change in the barrier for electrons between insulators was no better than predicting none.", "caveats": ["By our own rule, a cell is partly crystallised if its cations' strongest Bragg peak is over half a perfect crystal's. Glassy ones have 0.15 to 0.4 of it, and some lie between.", "The hybrid's gaps of these glasses can miss those of real films by about 2 eV either way. Silica's is 9.9 eV against a measured 8.9 (Afanas'ev and Stesmans, 2000), and MgO's barriers on GaN are 2.3 eV for holes and 0.1 for electrons, against a measured 1.2 and 2.8 (Supardan and colleagues, 2019)."], "against_photoemission": "This very pair wasn't compared. In the check's SiO₂ on GaN, the barrier for holes is within 0.1 eV of the median of 2 series of measurements (whose values span 1.2 eV). This design may miss by another amount.", "quench_ps": 13.8, "partly_crystallised": false, "strongest_bragg_peak_of_the_cations": 0.214, "barriers_ev": {"electrons": 1.52, "holes": 2.418}, "r2scan_gap_at_one_k_point_ev": 2.067, "largest_force_left_ev_angstrom": 0.039, "structure_from_learned_potential": {"lattice_angstrom": [[9.567, 5.524, 0.0], [-9.567, 5.524, 0.0], [0.0, 0.0, 46.709]], "sites_fractional": [["Ga", 0.9918, 0.4937, 0.5994], ["Ga", 0.1612, 0.8289, 0.5999], ["Ga", 0.9941, 0.0021, 0.5996], ["Ga", 0.1705, 0.3366, 0.5988], ["Ga", 0.3335, 0.6715, 0.5993], ["Ga", 0.3247, 0.1601, 0.6002], ["Ga", 0.4939, 0.5005, 0.6001], ["Ga", 0.6583, 0.8285, 0.5994], ["Ga", 0.5028, 0.0018, 0.6051], ["Ga", 0.6614, 0.341, 0.602], ["Ga", 0.8298, 0.6695, 0.6004], ["Ga", 0.8319, 0.1686, 0.5974], ["N", 0.1583, 0.661, 0.5865], ["N", 0.3333, 0.9951, 0.5882], ["N", 0.1619, 0.1653, 0.5861], ["N", 0.3349, 0.5053, 0.5855], ["N", 0.4986, 0.8405, 0.5863], ["N", 0.491, 0.3311, 0.5876], ["N", 0.6612, 0.6621, 0.5862], ["N", 0.8268, 0.999, 0.5859], ["N", 0.6635, 0.1733, 0.5885], ["N", 0.8306, 0.5021, 0.5872], ["N", 0.9962, 0.8351, 0.5868], ["N", 0.0015, 0.3343, 0.5861], ["Ga", 0.1657, 0.6658, 0.545], ["Ga", 0.3344, 0.9988, 0.5459], ["Ga", 0.1661, 0.1661, 0.5447], ["Ga", 0.3344, 0.5013, 0.5444], ["Ga", 0.5, 0.8353, 0.5452], ["Ga", 0.4988, 0.3331, 0.5454], ["Ga", 0.6658, 0.666, 0.5448], ["Ga", 0.8325, 0.9993, 0.5446], ["Ga", 0.6645, 0.1669, 0.5459], ["Ga", 0.8329, 0.5003, 0.5452], ["Ga", 0.9995, 0.8335, 0.5451], ["Ga", 0.0008, 0.3339, 0.5444], ["N", 0.0, 0.5, 0.5314], ["N", 0.1667, 0.8333, 0.5314], ["N", 0.0, 0.0, 0.5314], ["N", 0.1667, 0.3333, 0.5314], ["N", 0.3333, 0.6667, 0.5314], ["N", 0.3333, 0.1667, 0.5314], ["N", 0.5, 0.5, 0.5314], ["N", 0.6667, 0.8333, 0.5314], ["N", 0.5, 0.0, 0.5314], ["N", 0.6667, 0.3333, 0.5314], ["N", 0.8333, 0.6667, 0.5314], ["N", 0.8333, 0.1667, 0.5314], ["Ga", 0.0, 0.5, 0.4895], ["Ga", 0.1667, 0.8333, 0.4895], ["Ga", 0.0, 0.0, 0.4895], ["Ga", 0.1667, 0.3333, 0.4895], ["Ga", 0.3333, 0.6667, 0.4895], ["Ga", 0.3333, 0.1667, 0.4895], ["Ga", 0.5, 0.5, 0.4895], ["Ga", 0.6667, 0.8333, 0.4895], ["Ga", 0.5, 0.0, 0.4895], ["Ga", 0.6667, 0.3333, 0.4895], ["Ga", 0.8333, 0.6667, 0.4895], ["Ga", 0.8333, 0.1667, 0.4895], ["N", 0.1667, 0.6667, 0.4758], ["N", 0.3333, 1.0, 0.4758], ["N", 0.1667, 0.1667, 0.4758], ["N", 0.3333, 0.5, 0.4758], ["N", 0.5, 0.8333, 0.4758], ["N", 0.5, 0.3333, 0.4758], ["N", 0.6667, 0.6667, 0.4758], ["N", 0.8333, 1.0, 0.4758], ["N", 0.6667, 0.1667, 0.4758], ["N", 0.8333, 0.5, 0.4758], ["N", 0.0, 0.8333, 0.4758], ["N", 1.0, 0.3333, 0.4758], ["Ga", 0.1667, 0.6667, 0.4339], ["Ga", 0.3333, 1.0, 0.4339], ["Ga", 0.1667, 0.1667, 0.4339], ["Ga", 0.3333, 0.5, 0.4339], ["Ga", 0.5, 0.8333, 0.4339], ["Ga", 0.5, 0.3333, 0.4339], ["Ga", 0.6667, 0.6667, 0.4339], ["Ga", 0.8333, 1.0, 0.4339], ["Ga", 0.6667, 0.1667, 0.4339], ["Ga", 0.8333, 0.5, 0.4339], ["Ga", 0.0, 0.8333, 0.4339], ["Ga", 1.0, 0.3333, 0.4339], ["N", 0.0, 0.5, 0.4202], ["N", 0.1667, 0.8333, 0.4202], ["N", 0.0, 0.0, 0.4202], ["N", 0.1667, 0.3333, 0.4202], ["N", 0.3333, 0.6667, 0.4202], ["N", 0.3333, 0.1667, 0.4202], ["N", 0.5, 0.5, 0.4202], ["N", 0.6667, 0.8333, 0.4202], ["N", 0.5, 0.0, 0.4202], ["N", 0.6667, 0.3333, 0.4202], ["N", 0.8333, 0.6667, 0.4202], ["N", 0.8333, 0.1667, 0.4202], ["Ga", 0.0, 0.5, 0.3783], ["Ga", 0.1667, 0.8333, 0.3783], ["Ga", 0.0, 0.0, 0.3783], ["Ga", 0.1667, 0.3333, 0.3783], ["Ga", 0.3333, 0.6667, 0.3783], ["Ga", 0.3333, 0.1667, 0.3783], ["Ga", 0.5, 0.5, 0.3783], ["Ga", 0.6667, 0.8333, 0.3783], ["Ga", 0.5, 0.0, 0.3783], ["Ga", 0.6667, 0.3333, 0.3783], ["Ga", 0.8333, 0.6667, 0.3783], ["Ga", 0.8333, 0.1667, 0.3783], ["N", 0.1667, 0.6667, 0.3646], ["N", 0.3333, 1.0, 0.3646], ["N", 0.1667, 0.1667, 0.3646], ["N", 0.3333, 0.5, 0.3646], ["N", 0.5, 0.8333, 0.3646], ["N", 0.5, 0.3333, 0.3646], ["N", 0.6667, 0.6667, 0.3646], ["N", 0.8333, 1.0, 0.3646], ["N", 0.6667, 0.1667, 0.3646], ["N", 0.8333, 0.5, 0.3646], ["N", 0.0, 0.8333, 0.3646], ["N", 1.0, 0.3333, 0.3646], ["H", 0.3333, 1.0, 0.3427], ["H", 0.1667, 0.1667, 0.3427], ["H", 0.3333, 0.5, 0.3427], ["H", 0.5, 0.8333, 0.3427], ["H", 0.6667, 0.6667, 0.3427], ["H", 0.6667, 0.1667, 0.3427], ["H", 0.8333, 0.5, 0.3427], ["H", 0.0, 0.8333, 0.3427], ["H", 1.0, 0.3333, 0.3427], ["Ga", 0.0067, 0.4979, 0.9999], ["Ga", 0.1658, 0.827, 0.9988], ["Ga", 0.0012, 0.0008, 0.0004], ["Ga", 0.1721, 0.3343, 0.0023], ["Ga", 0.3374, 0.661, 0.9994], ["Ga", 0.3345, 0.1655, 0.0035], ["Ga", 0.506, 0.499, 0.004], ["Ga", 0.6674, 0.8352, 0.9992], ["Ga", 0.4977, 0.0004, 0.9979], ["Ga", 0.6629, 0.3269, 0.9975], ["Ga", 0.8343, 0.6666, 0.9991], ["Ga", 0.8331, 0.1673, 0.9974], ["N", 0.1712, 0.6642, 0.0138], ["N", 0.3286, 0.9948, 0.0138], ["N", 0.1685, 0.167, 0.0147], ["N", 0.3353, 0.4973, 0.0157], ["N", 0.4979, 0.8336, 0.0125], ["N", 0.5027, 0.3294, 0.0154], ["N", 0.6713, 0.6711, 0.0142], ["N", 0.8359, 0.003, 0.0131], ["N", 0.6657, 0.1637, 0.0129], ["N", 0.8342, 0.4954, 0.0112], ["N", 0.0022, 0.8337, 0.0131], ["N", 0.0033, 0.3307, 0.0133], ["Ga", 0.1678, 0.6666, 0.0553], ["Ga", 0.3328, 0.9981, 0.0555], ["Ga", 0.1667, 0.1666, 0.0564], ["Ga", 0.3332, 0.5002, 0.0566], ["Ga", 0.4996, 0.8338, 0.0547], ["Ga", 0.5011, 0.3326, 0.0565], ["Ga", 0.6684, 0.6688, 0.0557], ["Ga", 0.8335, 0.0009, 0.0549], ["Ga", 0.6663, 0.1661, 0.0546], ["Ga", 0.8329, 0.4988, 0.0544], ["Ga", 0.0008, 0.8335, 0.055], ["Ga", 0.9996, 0.3325, 0.0554], ["N", 0.0, 0.5, 0.0693], ["N", 0.1667, 0.8333, 0.0693], ["N", 0.0, 0.0, 0.0693], ["N", 0.1667, 0.3333, 0.0693], ["N", 0.3333, 0.6667, 0.0693], ["N", 0.3333, 0.1667, 0.0693], ["N", 0.5, 0.5, 0.0693], ["N", 0.6667, 0.8333, 0.0693], ["N", 0.5, 0.0, 0.0693], ["N", 0.6667, 0.3333, 0.0693], ["N", 0.8333, 0.6667, 0.0693], ["N", 0.8333, 0.1667, 0.0693], ["Ga", 0.0, 0.5, 0.1112], ["Ga", 0.1667, 0.8333, 0.1112], ["Ga", 0.0, 0.0, 0.1112], ["Ga", 0.1667, 0.3333, 0.1112], ["Ga", 0.3333, 0.6667, 0.1112], ["Ga", 0.3333, 0.1667, 0.1112], ["Ga", 0.5, 0.5, 0.1112], ["Ga", 0.6667, 0.8333, 0.1112], ["Ga", 0.5, 0.0, 0.1112], ["Ga", 0.6667, 0.3333, 0.1112], ["Ga", 0.8333, 0.6667, 0.1112], ["Ga", 0.8333, 0.1667, 0.1112], ["N", 0.1667, 0.6667, 0.1249], ["N", 0.3333, 1.0, 0.1249], ["N", 0.1667, 0.1667, 0.1249], ["N", 0.3333, 0.5, 0.1249], ["N", 0.5, 0.8333, 0.1249], ["N", 0.5, 0.3333, 0.1249], ["N", 0.6667, 0.6667, 0.1249], ["N", 0.8333, 1.0, 0.1249], ["N", 0.6667, 0.1667, 0.1249], ["N", 0.8333, 0.5, 0.1249], ["N", 0.0, 0.8333, 0.1249], ["N", 1.0, 0.3333, 0.1249], ["Ga", 0.1667, 0.6667, 0.1668], ["Ga", 0.3333, 1.0, 0.1668], ["Ga", 0.1667, 0.1667, 0.1668], ["Ga", 0.3333, 0.5, 0.1668], ["Ga", 0.5, 0.8333, 0.1668], ["Ga", 0.5, 0.3333, 0.1668], ["Ga", 0.6667, 0.6667, 0.1668], ["Ga", 0.8333, 1.0, 0.1668], ["Ga", 0.6667, 0.1667, 0.1668], ["Ga", 0.8333, 0.5, 0.1668], ["Ga", 0.0, 0.8333, 0.1668], ["Ga", 1.0, 0.3333, 0.1668], ["N", 0.0, 0.5, 0.1805], ["N", 0.1667, 0.8333, 0.1805], ["N", 0.0, 0.0, 0.1805], ["N", 0.1667, 0.3333, 0.1805], ["N", 0.3333, 0.6667, 0.1805], ["N", 0.3333, 0.1667, 0.1805], ["N", 0.5, 0.5, 0.1805], ["N", 0.6667, 0.8333, 0.1805], ["N", 0.5, 0.0, 0.1805], ["N", 0.6667, 0.3333, 0.1805], ["N", 0.8333, 0.6667, 0.1805], ["N", 0.8333, 0.1667, 0.1805], ["Ga", 0.0, 0.5, 0.2224], ["Ga", 0.1667, 0.8333, 0.2224], ["Ga", 0.0, 0.0, 0.2224], ["Ga", 0.1667, 0.3333, 0.2224], ["Ga", 0.3333, 0.6667, 0.2224], ["Ga", 0.3333, 0.1667, 0.2224], ["Ga", 0.5, 0.5, 0.2224], ["Ga", 0.6667, 0.8333, 0.2224], ["Ga", 0.5, 0.0, 0.2224], ["Ga", 0.6667, 0.3333, 0.2224], ["Ga", 0.8333, 0.6667, 0.2224], ["Ga", 0.8333, 0.1667, 0.2224], ["N", 0.1667, 0.6667, 0.2361], ["N", 0.3333, 1.0, 0.2361], ["N", 0.1667, 0.1667, 0.2361], ["N", 0.3333, 0.5, 0.2361], ["N", 0.5, 0.8333, 0.2361], ["N", 0.5, 0.3333, 0.2361], ["N", 0.6667, 0.6667, 0.2361], ["N", 0.8333, 1.0, 0.2361], ["N", 0.6667, 0.1667, 0.2361], ["N", 0.8333, 0.5, 0.2361], ["N", 0.0, 0.8333, 0.2361], ["N", 1.0, 0.3333, 0.2361], ["H", 0.3333, 1.0, 0.258], ["H", 0.1667, 0.1667, 0.258], ["H", 0.3333, 0.5, 0.258], ["H", 0.5, 0.8333, 0.258], ["H", 0.6667, 0.6667, 0.258], ["H", 0.6667, 0.1667, 0.258], ["H", 0.8333, 0.5, 0.258], ["H", 0.0, 0.8333, 0.258], ["H", 1.0, 0.3333, 0.258], ["Si", 0.6647, 0.5276, 0.6545], ["O", 0.2982, 0.51, 0.6819], ["O", 0.5035, 0.8723, 0.9215], ["O", 0.81, 0.5641, 0.8543], ["Si", 0.5594, 0.7471, 0.7352], ["O", 0.1864, 0.0401, 0.7501], ["O", 0.4039, 0.6508, 0.824], ["O", 0.0408, 0.053, 0.9621], ["O", 0.0106, 0.3535, 0.8924], ["O", 0.2572, 0.0628, 0.8651], ["O", 0.3064, 0.3217, 0.7511], ["In", 0.0121, 0.8635, 0.6611], ["O", 0.1311, 0.0994, 0.8221], ["O", 0.4129, 0.4888, 0.9164], ["Si", 0.6499, 0.878, 0.9286], ["O", 0.4303, 0.9027, 0.8221], ["In", 0.2517, 0.8226, 0.7859], ["O", 0.9977, 0.3088, 0.684], ["Si", 0.3315, 0.4152, 0.661], ["O", 0.7393, 0.2484, 0.6752], ["O", 0.1862, 0.6662, 0.6993], ["O", 0.2581, 0.452, 0.79], ["O", 0.6612, 0.1503, 0.8197], ["In", 0.1632, 0.8817, 0.7242], ["O", 0.0505, 0.1536, 0.7742], ["Si", 0.3759, 0.0627, 0.8862], ["O", 0.9674, 0.4533, 0.642], ["O", 0.8057, 0.63, 0.7434], ["O", 0.5967, 0.8972, 0.7495], ["O", 0.1506, 0.7842, 0.9602], ["Si", 0.7194, 0.6361, 0.8523], ["O", 0.2868, 0.1117, 0.6375], ["Si", 0.0381, 0.4367, 0.8626], ["O", 0.6953, 0.5386, 0.9164], ["Si", 0.9116, 0.5911, 0.7601], ["Si", 0.996, 0.0866, 0.8053], ["O", 0.0781, 0.7197, 0.7537], ["O", 0.863, 0.2943, 0.7866], ["O", 0.3316, 0.6885, 0.637], ["Si", 0.1844, 0.1728, 0.9472], ["O", 0.0665, 0.5075, 0.9611], ["O", 0.8592, 0.1789, 0.6369], ["O", 0.5485, 0.033, 0.6445], ["Si", 0.7807, 0.6777, 0.7128], ["O", 0.577, 0.5657, 0.8713], ["O", 0.2187, 0.3587, 0.6361], ["Si", 0.5775, 0.5768, 0.9059], ["O", 0.8938, 0.3589, 0.8425], ["O", 0.9166, 0.1534, 0.8229], ["O", 0.3516, 0.6158, 0.9617], ["Si", 0.3253, 0.4731, 0.7588], ["O", 0.6771, 0.8835, 0.9622], ["In", 0.1552, 0.6362, 0.6566], ["O", 0.3723, 0.9268, 0.7484], ["O", 0.4738, 0.1762, 0.6799], ["Si", 0.2431, 0.5387, 0.8162], ["O", 0.4441, 0.1694, 0.913], ["Si", 0.3623, 0.8001, 0.9029], ["Si", 0.3741, 0.492, 0.9501], ["Si", 0.2258, 0.0324, 0.831], ["O", 0.5045, 0.0927, 0.8645], ["O", 0.2324, 0.5088, 0.7365], ["O", 0.6096, 0.3031, 0.9592], ["O", 0.15, 0.869, 0.8196], ["Si", 0.3203, 0.1435, 0.6708], ["O", 0.6404, 0.1597, 0.7516], ["Si", 0.9551, 0.1848, 0.7085], ["O", 0.8184, 0.8139, 0.8575], ["O", 0.9363, 0.7904, 0.9098], ["O", 0.6893, 0.5546, 0.6888], ["O", 0.3237, 0.1673, 0.9607], ["Si", 0.4724, 0.1679, 0.9473], ["O", 0.3227, 0.2873, 0.6794], ["Si", 0.8511, 0.6507, 0.9284], ["O", 0.6361, 0.7355, 0.9156], ["Si", 0.8084, 0.279, 0.7542], ["O", 0.6367, 0.8081, 0.6374], ["O", 0.4981, 0.485, 0.9657], ["O", 0.659, 0.394, 0.6395], ["O", 0.4446, 0.7278, 0.7114], ["O", 0.6769, 0.6652, 0.8197], ["O", 0.8867, 0.2211, 0.7348], ["In", 0.9504, 0.9758, 0.9124], ["O", 0.1526, 0.1442, 0.914], ["In", 0.7774, 0.9747, 0.6566], ["O", 0.1034, 0.7744, 0.6377], ["O", 0.9406, 0.7794, 0.7006], ["In", 0.9276, 0.347, 0.9303], ["O", 0.8625, 0.4391, 0.7446], ["O", 0.9521, 0.5764, 0.9256], ["O", 0.6405, 0.8802, 0.8347], ["Si", 0.5408, 0.0026, 0.7383], ["O", 0.9649, 0.9891, 0.6388], ["O", 0.0902, 0.1781, 0.7189], ["Si", 0.4734, 0.7975, 0.84], ["O", 0.8705, 0.9239, 0.8032], ["O", 0.4124, 0.7712, 0.872], ["In", 0.9912, 0.6409, 0.8313], ["Si", 0.5774, 0.116, 0.6748], ["O", 0.1573, 0.4312, 0.8418], ["O", 0.2016, 0.9957, 0.6859], ["Si", 0.832, 0.2377, 0.8188], ["Si", 0.2864, 0.6023, 0.7078], ["O", 0.8909, 0.5829, 0.7934], ["O", 0.3852, 0.1042, 0.816], ["O", 0.7976, 0.6668, 0.6401], ["O", 0.6929, 0.7566, 0.7189], ["O", 0.0826, 0.5983, 0.8643], ["Si", 0.1108, 0.6494, 0.9413], ["O", 0.8448, 0.0362, 0.6955], ["O", 0.2199, 0.3347, 0.9582], ["O", 0.1714, 0.6287, 0.8049], ["O", 0.7847, 0.0045, 0.9125], ["O", 0.4984, 0.5003, 0.6449], ["Si", 0.1608, 0.1699, 0.749], ["Si", 0.8898, 0.3026, 0.66], ["O", 0.3049, 0.907, 0.8984], ["O", 0.8389, 0.6856, 0.9611], ["O", 0.2278, 0.6679, 0.9179], ["O", 0.4617, 0.0298, 0.9607], ["Si", 0.5028, 0.0725, 0.8303], ["Si", 0.754, 0.8323, 0.827], ["O", 0.8294, 0.2085, 0.9601], ["O", 0.5532, 0.0185, 0.7032], ["O", 0.4843, 0.6084, 0.7559]]}, "structure_after_r2scan": {"lattice_angstrom": [[9.567, 5.524, 0.0], [-9.567, 5.524, 0.0], [0.0, 0.0, 46.709]], "sites_fractional": [["Ga", 0.9937, 0.4934, 0.5996], ["Ga", 0.1641, 0.829, 0.6001], ["Ga", 0.9964, 0.0021, 0.5999], ["Ga", 0.1734, 0.337, 0.5996], ["Ga", 0.3354, 0.6705, 0.5993], ["Ga", 0.3274, 0.1605, 0.6005], ["Ga", 0.4961, 0.501, 0.6004], ["Ga", 0.6608, 0.83, 0.6003], ["Ga", 0.5053, 0.0036, 0.6052], ["Ga", 0.6634, 0.3412, 0.6024], ["Ga", 0.8315, 0.6692, 0.6003], ["Ga", 0.8344, 0.1685, 0.5979], ["N", 0.1604, 0.661, 0.5867], ["N", 0.3353, 0.9956, 0.5882], ["N", 0.1644, 0.1657, 0.5865], ["N", 0.3368, 0.5044, 0.5856], ["N", 0.5005, 0.8408, 0.5868], ["N", 0.4936, 0.3317, 0.5878], ["N", 0.6631, 0.6636, 0.5865], ["N", 0.8291, 0.9993, 0.5862], ["N", 0.6665, 0.1741, 0.5887], ["N", 0.8323, 0.5018, 0.5872], ["N", 0.9987, 0.8349, 0.5871], ["N", 0.0041, 0.3343, 0.5864], ["Ga", 0.1659, 0.6658, 0.545], ["Ga", 0.3347, 0.999, 0.5459], ["Ga", 0.1664, 0.1664, 0.545], ["Ga", 0.3344, 0.5009, 0.5445], ["Ga", 0.5004, 0.8355, 0.5454], ["Ga", 0.499, 0.3333, 0.5455], ["Ga", 0.6658, 0.6662, 0.545], ["Ga", 0.8326, 0.9993, 0.5447], ["Ga", 0.665, 0.1672, 0.546], ["Ga", 0.833, 0.5002, 0.5452], ["Ga", 0.9999, 0.8335, 0.5452], ["Ga", 0.0013, 0.3339, 0.5446], ["N", 0.0, 0.5, 0.5314], ["N", 0.1667, 0.8333, 0.5314], ["N", 0.0, 0.0, 0.5314], ["N", 0.1667, 0.3333, 0.5314], ["N", 0.3333, 0.6667, 0.5314], ["N", 0.3333, 0.1667, 0.5314], ["N", 0.5, 0.5, 0.5314], ["N", 0.6667, 0.8333, 0.5314], ["N", 0.5, 0.0, 0.5314], ["N", 0.6667, 0.3333, 0.5314], ["N", 0.8333, 0.6667, 0.5314], ["N", 0.8333, 0.1667, 0.5314], ["Ga", 0.0, 0.5, 0.4895], ["Ga", 0.1667, 0.8333, 0.4895], ["Ga", 0.0, 0.0, 0.4895], ["Ga", 0.1667, 0.3333, 0.4895], ["Ga", 0.3333, 0.6667, 0.4895], ["Ga", 0.3333, 0.1667, 0.4895], ["Ga", 0.5, 0.5, 0.4895], ["Ga", 0.6667, 0.8333, 0.4895], ["Ga", 0.5, 0.0, 0.4895], ["Ga", 0.6667, 0.3333, 0.4895], ["Ga", 0.8333, 0.6667, 0.4895], ["Ga", 0.8333, 0.1667, 0.4895], ["N", 0.1667, 0.6667, 0.4758], ["N", 0.3333, 1.0, 0.4758], ["N", 0.1667, 0.1667, 0.4758], ["N", 0.3333, 0.5, 0.4758], ["N", 0.5, 0.8333, 0.4758], ["N", 0.5, 0.3333, 0.4758], ["N", 0.6667, 0.6667, 0.4758], ["N", 0.8333, 1.0, 0.4758], ["N", 0.6667, 0.1667, 0.4758], ["N", 0.8333, 0.5, 0.4758], ["N", 0.0, 0.8333, 0.4758], ["N", 1.0, 0.3333, 0.4758], ["Ga", 0.1667, 0.6667, 0.4339], ["Ga", 0.3333, 1.0, 0.4339], ["Ga", 0.1667, 0.1667, 0.4339], ["Ga", 0.3333, 0.5, 0.4339], ["Ga", 0.5, 0.8333, 0.4339], ["Ga", 0.5, 0.3333, 0.4339], ["Ga", 0.6667, 0.6667, 0.4339], ["Ga", 0.8333, 1.0, 0.4339], ["Ga", 0.6667, 0.1667, 0.4339], ["Ga", 0.8333, 0.5, 0.4339], ["Ga", 0.0, 0.8333, 0.4339], ["Ga", 1.0, 0.3333, 0.4339], ["N", 0.0, 0.5, 0.4202], ["N", 0.1667, 0.8333, 0.4202], ["N", 0.0, 0.0, 0.4202], ["N", 0.1667, 0.3333, 0.4202], ["N", 0.3333, 0.6667, 0.4202], ["N", 0.3333, 0.1667, 0.4202], ["N", 0.5, 0.5, 0.4202], ["N", 0.6667, 0.8333, 0.4202], ["N", 0.5, 0.0, 0.4202], ["N", 0.6667, 0.3333, 0.4202], ["N", 0.8333, 0.6667, 0.4202], ["N", 0.8333, 0.1667, 0.4202], ["Ga", 0.0, 0.5, 0.3783], ["Ga", 0.1667, 0.8333, 0.3783], ["Ga", 0.0, 0.0, 0.3783], ["Ga", 0.1667, 0.3333, 0.3783], ["Ga", 0.3333, 0.6667, 0.3783], ["Ga", 0.3333, 0.1667, 0.3783], ["Ga", 0.5, 0.5, 0.3783], ["Ga", 0.6667, 0.8333, 0.3783], ["Ga", 0.5, 0.0, 0.3783], ["Ga", 0.6667, 0.3333, 0.3783], ["Ga", 0.8333, 0.6667, 0.3783], ["Ga", 0.8333, 0.1667, 0.3783], ["N", 0.1667, 0.6667, 0.3646], ["N", 0.3333, 1.0, 0.3646], ["N", 0.1667, 0.1667, 0.3646], ["N", 0.3333, 0.5, 0.3646], ["N", 0.5, 0.8333, 0.3646], ["N", 0.5, 0.3333, 0.3646], ["N", 0.6667, 0.6667, 0.3646], ["N", 0.8333, 1.0, 0.3646], ["N", 0.6667, 0.1667, 0.3646], ["N", 0.8333, 0.5, 0.3646], ["N", 0.0, 0.8333, 0.3646], ["N", 1.0, 0.3333, 0.3646], ["H", 0.3333, 1.0, 0.3427], ["H", 0.1667, 0.1667, 0.3427], ["H", 0.3333, 0.5, 0.3427], ["H", 0.5, 0.8333, 0.3427], ["H", 0.6667, 0.6667, 0.3427], ["H", 0.6667, 0.1667, 0.3427], ["H", 0.8333, 0.5, 0.3427], ["H", 0.0, 0.8333, 0.3427], ["H", 1.0, 0.3333, 0.3427], ["Ga", 0.0068, 0.4979, 0.9997], ["Ga", 0.1656, 0.8271, 0.999], ["Ga", 0.0015, 0.0015, 0.0008], ["Ga", 0.172, 0.3342, 0.0024], ["Ga", 0.3372, 0.661, 0.9995], ["Ga", 0.3338, 0.1656, 0.0034], ["Ga", 0.5058, 0.4987, 0.0036], ["Ga", 0.6676, 0.8377, 0.9996], ["Ga", 0.4977, 0.001, 0.9978], ["Ga", 0.664, 0.3272, 0.9978], ["Ga", 0.8345, 0.6672, 0.9994], ["Ga", 0.8325, 0.1671, 0.9976], ["N", 0.1711, 0.6641, 0.0138], ["N", 0.3287, 0.9955, 0.0137], ["N", 0.1693, 0.1681, 0.015], ["N", 0.3356, 0.4973, 0.0156], ["N", 0.4972, 0.834, 0.0127], ["N", 0.5025, 0.3296, 0.0153], ["N", 0.6707, 0.6717, 0.0139], ["N", 0.8367, 0.0039, 0.0135], ["N", 0.6654, 0.1634, 0.0131], ["N", 0.835, 0.4962, 0.0113], ["N", 0.0024, 0.8341, 0.0132], ["N", 0.0035, 0.3311, 0.0132], ["Ga", 0.1677, 0.6666, 0.0553], ["Ga", 0.3328, 0.9983, 0.0554], ["Ga", 0.1668, 0.1669, 0.0565], ["Ga", 0.3332, 0.5001, 0.0565], ["Ga", 0.4993, 0.8339, 0.0547], ["Ga", 0.501, 0.3327, 0.0563], ["Ga", 0.6681, 0.6687, 0.0556], ["Ga", 0.8337, 0.0013, 0.0551], ["Ga", 0.6662, 0.166, 0.0546], ["Ga", 0.833, 0.4988, 0.0544], ["Ga", 0.0008, 0.8335, 0.0551], ["Ga", 0.9997, 0.3326, 0.0553], ["N", 0.0, 0.5, 0.0693], ["N", 0.1667, 0.8333, 0.0693], ["N", 0.0, 0.0, 0.0693], ["N", 0.1667, 0.3333, 0.0693], ["N", 0.3333, 0.6667, 0.0693], ["N", 0.3333, 0.1667, 0.0693], ["N", 0.5, 0.5, 0.0693], ["N", 0.6667, 0.8333, 0.0693], ["N", 0.5, 0.0, 0.0693], ["N", 0.6667, 0.3333, 0.0693], ["N", 0.8333, 0.6667, 0.0693], ["N", 0.8333, 0.1667, 0.0693], ["Ga", 0.0, 0.5, 0.1112], ["Ga", 0.1667, 0.8333, 0.1112], ["Ga", 0.0, 0.0, 0.1112], ["Ga", 0.1667, 0.3333, 0.1112], ["Ga", 0.3333, 0.6667, 0.1112], ["Ga", 0.3333, 0.1667, 0.1112], ["Ga", 0.5, 0.5, 0.1112], ["Ga", 0.6667, 0.8333, 0.1112], ["Ga", 0.5, 0.0, 0.1112], ["Ga", 0.6667, 0.3333, 0.1112], ["Ga", 0.8333, 0.6667, 0.1112], ["Ga", 0.8333, 0.1667, 0.1112], ["N", 0.1667, 0.6667, 0.1249], ["N", 0.3333, 1.0, 0.1249], ["N", 0.1667, 0.1667, 0.1249], ["N", 0.3333, 0.5, 0.1249], ["N", 0.5, 0.8333, 0.1249], ["N", 0.5, 0.3333, 0.1249], ["N", 0.6667, 0.6667, 0.1249], ["N", 0.8333, 1.0, 0.1249], ["N", 0.6667, 0.1667, 0.1249], ["N", 0.8333, 0.5, 0.1249], ["N", 0.0, 0.8333, 0.1249], ["N", 1.0, 0.3333, 0.1249], ["Ga", 0.1667, 0.6667, 0.1668], ["Ga", 0.3333, 1.0, 0.1668], ["Ga", 0.1667, 0.1667, 0.1668], ["Ga", 0.3333, 0.5, 0.1668], ["Ga", 0.5, 0.8333, 0.1668], ["Ga", 0.5, 0.3333, 0.1668], ["Ga", 0.6667, 0.6667, 0.1668], ["Ga", 0.8333, 1.0, 0.1668], ["Ga", 0.6667, 0.1667, 0.1668], ["Ga", 0.8333, 0.5, 0.1668], ["Ga", 0.0, 0.8333, 0.1668], ["Ga", 1.0, 0.3333, 0.1668], ["N", 0.0, 0.5, 0.1805], ["N", 0.1667, 0.8333, 0.1805], ["N", 0.0, 0.0, 0.1805], ["N", 0.1667, 0.3333, 0.1805], ["N", 0.3333, 0.6667, 0.1805], ["N", 0.3333, 0.1667, 0.1805], ["N", 0.5, 0.5, 0.1805], ["N", 0.6667, 0.8333, 0.1805], ["N", 0.5, 0.0, 0.1805], ["N", 0.6667, 0.3333, 0.1805], ["N", 0.8333, 0.6667, 0.1805], ["N", 0.8333, 0.1667, 0.1805], ["Ga", 0.0, 0.5, 0.2224], ["Ga", 0.1667, 0.8333, 0.2224], ["Ga", 0.0, 0.0, 0.2224], ["Ga", 0.1667, 0.3333, 0.2224], ["Ga", 0.3333, 0.6667, 0.2224], ["Ga", 0.3333, 0.1667, 0.2224], ["Ga", 0.5, 0.5, 0.2224], ["Ga", 0.6667, 0.8333, 0.2224], ["Ga", 0.5, 0.0, 0.2224], ["Ga", 0.6667, 0.3333, 0.2224], ["Ga", 0.8333, 0.6667, 0.2224], ["Ga", 0.8333, 0.1667, 0.2224], ["N", 0.1667, 0.6667, 0.2361], ["N", 0.3333, 1.0, 0.2361], ["N", 0.1667, 0.1667, 0.2361], ["N", 0.3333, 0.5, 0.2361], ["N", 0.5, 0.8333, 0.2361], ["N", 0.5, 0.3333, 0.2361], ["N", 0.6667, 0.6667, 0.2361], ["N", 0.8333, 1.0, 0.2361], ["N", 0.6667, 0.1667, 0.2361], ["N", 0.8333, 0.5, 0.2361], ["N", 0.0, 0.8333, 0.2361], ["N", 1.0, 0.3333, 0.2361], ["H", 0.3333, 1.0, 0.258], ["H", 0.1667, 0.1667, 0.258], ["H", 0.3333, 0.5, 0.258], ["H", 0.5, 0.8333, 0.258], ["H", 0.6667, 0.6667, 0.258], ["H", 0.6667, 0.1667, 0.258], ["H", 0.8333, 0.5, 0.258], ["H", 0.0, 0.8333, 0.258], ["H", 1.0, 0.3333, 0.258], ["Si", 0.6701, 0.5302, 0.6547], ["O", 0.311, 0.5111, 0.6838], ["O", 0.507, 0.8763, 0.9214], ["O", 0.8255, 0.5934, 0.8553], ["Si", 0.5663, 0.7565, 0.7358], ["O", 0.1916, 0.0525, 0.7526], ["O", 0.4202, 0.6777, 0.8234], ["O", 0.0388, 0.0557, 0.9629], ["O", 0.0185, 0.3705, 0.892], ["O", 0.2622, 0.072, 0.866], ["O", 0.3218, 0.3347, 0.7543], ["In", 0.0206, 0.8641, 0.6608], ["O", 0.1428, 0.1213, 0.824], ["O", 0.4171, 0.4986, 0.9161], ["Si", 0.6549, 0.8883, 0.9298], ["O", 0.4437, 0.9274, 0.8223], ["In", 0.2622, 0.8423, 0.7859], ["O", 0.005, 0.3139, 0.6841], ["Si", 0.3394, 0.4189, 0.6614], ["O", 0.7452, 0.2498, 0.6753], ["O", 0.1869, 0.6584, 0.6995], ["O", 0.2707, 0.4701, 0.7919], ["O", 0.6751, 0.1782, 0.8222], ["In", 0.1612, 0.8971, 0.7254], ["O", 0.0634, 0.1761, 0.776], ["Si", 0.3807, 0.0732, 0.8871], ["O", 0.9705, 0.4531, 0.6418], ["O", 0.8116, 0.6371, 0.7435], ["O", 0.6061, 0.9072, 0.75], ["O", 0.1515, 0.7851, 0.9605], ["Si", 0.7337, 0.6636, 0.8542], ["O", 0.2967, 0.1137, 0.6379], ["Si", 0.0529, 0.4623, 0.8633], ["O", 0.6957, 0.5408, 0.9166], ["Si", 0.9199, 0.6013, 0.7602], ["Si", 0.0097, 0.1125, 0.8073], ["O", 0.0855, 0.7332, 0.754], ["O", 0.8717, 0.3026, 0.7866], ["O", 0.3338, 0.6714, 0.6373], ["Si", 0.1782, 0.1696, 0.9467], ["O", 0.0696, 0.5093, 0.961], ["O", 0.8645, 0.1782, 0.6374], ["O", 0.5498, 0.0357, 0.6446], ["Si", 0.7852, 0.6836, 0.7129], ["O", 0.5903, 0.593, 0.8725], ["O", 0.224, 0.3588, 0.637], ["Si", 0.5832, 0.5876, 0.9072], ["O", 0.9126, 0.391, 0.8416], ["O", 0.9326, 0.1803, 0.8255], ["O", 0.3522, 0.6166, 0.9619], ["Si", 0.3374, 0.486, 0.7607], ["O", 0.6763, 0.8999, 0.9636], ["In", 0.1613, 0.6335, 0.6569], ["O", 0.3835, 0.942, 0.7489], ["O", 0.4786, 0.1756, 0.6816], ["Si", 0.2583, 0.5624, 0.8171], ["O", 0.4471, 0.1808, 0.9136], ["Si", 0.3649, 0.8089, 0.9033], ["Si", 0.3722, 0.4922, 0.9497], ["Si", 0.2373, 0.0523, 0.8316], ["O", 0.5115, 0.1052, 0.866], ["O", 0.2415, 0.5149, 0.7381], ["O", 0.6077, 0.3062, 0.96], ["O", 0.1617, 0.8908, 0.8192], ["Si", 0.3283, 0.1472, 0.6712], ["O", 0.6498, 0.1705, 0.7517], ["Si", 0.9684, 0.1944, 0.7093], ["O", 0.8323, 0.8453, 0.8604], ["O", 0.9386, 0.7905, 0.9101], ["O", 0.6955, 0.5596, 0.6889], ["O", 0.3194, 0.1663, 0.9606], ["Si", 0.4713, 0.1719, 0.9479], ["O", 0.3334, 0.2918, 0.6796], ["Si", 0.8526, 0.6513, 0.9287], ["O", 0.6468, 0.7443, 0.919], ["Si", 0.8181, 0.2887, 0.7542], ["O", 0.6444, 0.8144, 0.6385], ["O", 0.4947, 0.4827, 0.9654], ["O", 0.6617, 0.3943, 0.6401], ["O", 0.4479, 0.7343, 0.7127], ["O", 0.6933, 0.6969, 0.8221], ["O", 0.8935, 0.2278, 0.7347], ["In", 0.9443, 0.9712, 0.9064], ["O", 0.1452, 0.1397, 0.9135], ["In", 0.7879, 0.9766, 0.6585], ["O", 0.1177, 0.7788, 0.6385], ["O", 0.9448, 0.7878, 0.7008], ["In", 0.9325, 0.3462, 0.9303], ["O", 0.8742, 0.4498, 0.745], ["O", 0.9528, 0.5772, 0.9259], ["O", 0.6522, 0.9073, 0.8375], ["Si", 0.5505, 0.0128, 0.7386], ["O", 0.9714, 0.9896, 0.6391], ["O", 0.1077, 0.1992, 0.7208], ["Si", 0.4834, 0.8211, 0.8406], ["O", 0.8823, 0.9508, 0.8055], ["O", 0.4138, 0.786, 0.8717], ["In", 0.0023, 0.6579, 0.8313], ["Si", 0.5832, 0.1178, 0.675], ["O", 0.1763, 0.4599, 0.8436], ["O", 0.2053, 0.0028, 0.6866], ["Si", 0.8454, 0.2615, 0.8196], ["Si", 0.2925, 0.6033, 0.7087], ["O", 0.8994, 0.5946, 0.7936], ["O", 0.3983, 0.1297, 0.8177], ["O", 0.8048, 0.6675, 0.6401], ["O", 0.6968, 0.762, 0.7187], ["O", 0.0944, 0.6229, 0.8655], ["Si", 0.112, 0.6514, 0.9413], ["O", 0.8668, 0.0418, 0.6966], ["O", 0.2185, 0.3347, 0.9571], ["O", 0.1845, 0.6503, 0.8057], ["O", 0.7887, 0.0137, 0.9131], ["O", 0.5048, 0.5043, 0.6451], ["Si", 0.1732, 0.1874, 0.7512], ["Si", 0.8953, 0.3037, 0.66], ["O", 0.3105, 0.9189, 0.9], ["O", 0.8386, 0.6843, 0.9614], ["O", 0.2317, 0.675, 0.918], ["O", 0.4617, 0.0331, 0.9607], ["Si", 0.5148, 0.0959, 0.8316], ["Si", 0.7671, 0.8625, 0.8294], ["O", 0.826, 0.2206, 0.9611], ["O", 0.5657, 0.023, 0.7035], ["O", 0.4956, 0.6214, 0.7573]]}, "definitions": "The barrier for holes is the channel's valence edge less the insulator's, and that for electrons is the insulator's conduction edge less the channel's. By our own rule, the glass's valence edge passes over one filled level for every 20 anions, which in oxides usually puts it 0.2 to 0.7 eV under the highest, and with nitrogen can put it further. Its conduction edge passes over up to as many empty levels that are spread over fewer than ten atoms.", "run_times": ["r²SCAN and HSE06 on the channel's crystal (4 atoms): 11 s on 16 vCPUs (Intel Xeon).", "melt, quench and vibrations of the glass with PET-MAD, 6 runs (116 atoms): 4,463 to 4,695 s each on 4 vCPUs (AMD EPYC).", "r²SCAN relaxation of the glass in the DFT code, 6 runs (116 atoms): 132 to 743 s each on 16 vCPUs (AMD EPYC, Intel Xeon).", "levels of the glass in the DFT code, once with HSE06 and twice with dielectric-dependent PBE0, 6 runs (116 atoms): 223 to 407 s each on 16 vCPUs (AMD EPYC).", "melt and quench of the insulator on the channel with PET-MAD, 10 runs (293 atoms): 1,203 to 4,029 s each on 16 vCPUs (AMD EPYC).", "r²SCAN relaxation of the stack in the DFT code, 10 runs (383 atoms): 276 to 1,122 s each on 16 vCPUs (AMD EPYC, Intel Xeon)."]}